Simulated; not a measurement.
{"formula": "Y3GeO7", "space_group": "C222_1", "property": "piezoelectric response", "method": {"name": "r²SCAN, from the Berry phases and stresses of strained cells, the Born charges and the vibrations at Γ, at 0 K, with those charges from Berry phases, and with the electronic permittivity in HSE06, in its magnetic order", "program": "dft", "known_error": "In our tests of r²SCAN on three crystals like wurtzite, d₃₃ was 2 to 20% from the measured one, and a soft crystal's coefficients, or those whose electrons' and atoms' parts largely cancel, can be much further off; none of those tests was on a magnet."}, "notes": ["Perturbation theory here doesn't take r²SCAN with spin, so the electronic permittivity, on which k² and g rest in part, is HSE06's. In our tests HSE06's electronic permittivity was 5% below the measured one in MnO, and 7 to 25% below PBEsol+U's in four oxides.", "The coefficients are the independent ones of one domain, in Voigt's notation, with x along a and y in the plane of a and b. e is for a held strain, and d for a free crystal. Both change sign in the inverted crystal.", "The remaining notes are on the crystal's structure and ground state.", "Where the moments lie on non-metals, the gap in r²SCAN can be far narrower than a hybrid functional's.", "r²SCAN can choose the wrong magnetic order, or give one to a crystal that really has none."], "caution": "Some of these results are doubtful; see the notes after them.", "structure": {"cell": {"a": 7.468, "b": 10.108, "c": 7.345}, "sites": [["Y", "4a", 0.0271, 0, 0], ["Y", "8c", 0.2289, 0.272, 0.7549], ["Ge", "4a", 0.4863, 0, 0], ["O", "4b", 0, 0.134, 0.25], ["O", "4b", 0, 0.5609, 0.25], ["O", "4b", 0, 0.8625, 0.25], ["O", "8c", 0.189, 0.3874, 0.0317], ["O", "8c", 0.1964, 0.3749, 0.4744]], "relaxed_in": "r²SCAN", "starting_structure": "a calculated one from the Alexandria database"}, "values": {"largest_longitudinal_e_C_per_m2": 0.07, "largest_longitudinal_d_pC_per_N": 0.5, "largest_shear_d_pC_per_N": 2.4, "size_of_hydrostatic_d_pC_per_N": 0.0, "largest_longitudinal_g_mV_m_per_N": 3.0, "largest_thickness_coupling_k2_percent": 0.0, "largest_shear_thickness_coupling_k2_percent": 0.2, "largest_clamped_film_e31f_C_per_m2": 0.17, "largest_harvesting_figure_GPa": 0.23, "e_C_per_m2": {"e14": 0.11, "e25": -0.12, "e36": -0.17}, "d_pC_per_N": {"d14": 1.0, "d25": -1.1, "d36": -2.4}, "elastic_constants_GPa": {"C11": 246, "C12": 87.1, "C13": 121, "C22": 259, "C23": 127, "C33": 284, "C44": 105, "C55": 107, "C66": 72.6}}, "ground_state": {"method": "r²SCAN", "program": "dft", "energy_above_hull_meV_per_atom": 92, "magnetic_order": "ferromagnetic", "kind_of_order_is_decided_in_this_method": false}, "notes_on_the_results": {"notes": ["Those differ slightly, which adds to the error of any difference between the runs, and can by itself fail a check.", "The longitudinal e is largest in size along (x, y, z) = (0.58, 0.58, 0.58), at −0.07 C/m². Of that, −0.02 comes from the electrons with the atoms held, and −0.05 from the atoms' shifts.", "A plate's most nearly longitudinal thickness vibration has a coupling k² of under 0.1%, however the plate is cut. A shear thickness vibration's k² is up to 0.2%, with the normal along (x, y, z) = (0.00, 0.72, 0.69). Its motion is along (x, y, z) = (1.00, 0.00, 0.00), with an e of 0.14 C/m² in size and a stiffness at zero field of 89.2 GPa. The static permittivity along that normal is 16.7.", "In a film that its substrate holds in the plane, the transverse coefficient e₃₁,f, which is the charge on its faces for a stretch in the plane, is up to 0.17 C/m² in size, with the film's normal along c. With that normal, e₃₁,f is −0.17 C/m² for a stretch along (x, y, z) = (0.71, 0.71, 0.00), against +0.17 for one across that. Of the −0.17, −0.04 comes from the electrons with the atoms held, and −0.13 from the atoms' shifts, to which the vibration at 301 cm⁻¹ (82% O and 14% Y, by kinetic energy) gives −0.11. The harvesting figure e₃₁,f²/ε is up to 0.23 GPa, with the normal along c, where the film's relative permittivity is 14.6.", "In size, the largest longitudinal d is 0.5 pC/N, along (x, y, z) = (0.58, 0.58, 0.58). The largest voltage coefficient g of a plate with electrodes on its faces, which is d over the free crystal's permittivity, both along its normal, is 3.0 mV m/N, along (x, y, z) = (0.56, 0.56, 0.61). The largest shear coefficient of any cut is 2.4 pC/N in size, with the field along c, and the shear in the plane normal to the field. The crystal isn't polar, so an equal pressure on all sides gives no polarisation.", "A comparison in PBEsol, on the crystal relaxed again, gave no result. In PBEsol the crystal has no gap, so it screens a steady field completely. That relaxation, and any run in PBEsol with phonons or Berry phases, count in this record's times, but not in its values.", "The remaining notes are on the crystal's structure and ground state.", "The magnetic order is undecided, since the lowest states are too close to rank with confidence.", "The gap depends on the order: in r²SCAN and on the same k-points, another state, with opposed spins and no net moment, has a gap that is 0.09 eV wider."]}, "run_times": {"this_property": ["r²SCAN finite-difference Γ-point phonons with their ground state (22 atoms, 144 k-points, spin-polarised): 1.9 min on one H100 GPU.", "r²SCAN single point with Berry-phase polarisation, 19 runs (22 atoms, 180 k-points, spin-polarised): 11 to 24 s each on one H100 GPU, summing to 5.6 min.", "r²SCAN single point with Berry-phase polarisation, 18 runs (22 atoms, 180 k-points, spin-polarised): 76 s to 3.7 min each on 16 vCPUs, summing to 40 min.", "HSE06 single point (22 atoms, 36 k-points, spin-polarised): 87 s on 16 vCPUs (AMD EPYC).", "HSE06 DFPT permittivity and Born charges with their ground state (22 atoms, 36 k-points, 144-point k-mesh for the field's response in a reduced basis, 2×2×2 k-mesh for the exact exchange in that response, spin-polarised): 90 min on 32 vCPUs (Intel Xeon).", "r²SCAN single point with Berry-phase polarisation, 7 runs (22 atoms, 384 k-points, spin-polarised): 39 to 87 s each on 16 vCPUs (AMD EPYC), summing to 6.7 min.", "PBEsol single point (22 atoms, 36 k-points, spin-polarised): 14 s on 4 vCPUs (AMD EPYC).", "PBEsol relaxation, 2 runs (22 atoms, 144 k-points, spin-polarised): 2.0 min (11 steps) and 3.0 min (9 steps) on 4 vCPUs.", "PBEsol relaxation (22 atoms, 144 k-points, spin-polarised, 5 steps): 37 s on 16 vCPUs (AMD EPYC).", "PBEsol relaxation (22 atoms, 384 k-points, spin-polarised, 3 steps): 5 s on one H100 GPU.", "PBEsol single point with band energies, 3 runs (22 atoms, 384 k-points, spin-polarised): from 81 s (bands at 16 k-points) to 2.4 min (bands at 11 k-points) on 4 vCPUs, summing to 6.0 min.", "Together these used 62 vCPU-hours and 7.6 min of an H100."]}}